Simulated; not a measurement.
{"film": "PtSi", "face": "PtSi(011)", "precursor": "Pt(CH3)2(CO)2", "co_reactants": ["Si3H8"], "about": "A calculated cycle of thermal atomic layer deposition (ALD), in growth on one face of the film itself, so it says nothing of nucleation on another material. Its values are calculated, and use a measurement only where they say so. The precursor and the process may never have been tried, and volatility wasn't calculated. * marks an adsorbed species, (g) a gas and (s) a solid. Formulas show which atoms are joined, and no multiple bonds.", "caveat": "In rev-vdW-DF2's tests of this slab with Cl, CO and an adatom, a finer k-mesh than the energies' moved an energy of adsorption by up to 0.02 eV (1.4%), and more held layers by 0.11 eV (9.7%), where the percentages are of those energies' mean size.", "series": ["Thermal ALD on PtSi(011) with Si3H8, in which the metal's precursor changes", "Thermal ALD on PtSi(011) from Pt(CH3)2(CO)2, in which the co-reactant changes", "Thermal ALD from Pt(CH3)2(CO)2 and Si3H8, in which the film or its face changes"], "conditions": "Pt(CH3)2(CO)2 at 10 Pa for 2 s, then Si3H8 at 100 Pa for 10 s, each followed by 5 s in vacuum.", "method": {"slab": "The slab was cut from the crystal at rev-vdW-DF2's lattice (a = 5.657, b = 3.626, c = 5.967 Å), and is 8.2 Å thick, with its lowest 50% of atoms held and Si outermost. In rev-vdW-DF2 it had the lowest surface energy of 37 endings of 9 low-index faces that aren't polar, each in its smallest cell, at chemical potentials midway between those of the film's equilibria with its two neighbouring solids.", "dft": "Plane-wave PAW DFT in our DFT code. Each adsorbed fragment and each step was calculated alone on a slab about 11 to 14 Å wide. Learned potentials proposed poses and paths, and rev-vdW-DF2 gave the structures and the adsorbates' harmonic vibrations. r²SCAN+rVV10, optB88-vdW and RPBE are single points on those. optB88-vdW is close kin to rev-vdW-DF2, so their agreement shows little. RPBE has no dispersion, and can leave a molecule unbound on those structures, which acts as a false barrier to its landing, so its kinetics means little for bulky precursors.", "network": "The steps were listed by rule: the loss of each ligand, the scissions of small fragments, chosen transfers of H and of ligands, and the ways to volatile products. A step outside that list may be faster. A metal complex or silane that any of our cycles doses is taken only in the pose in which it lands, even where a step makes it on the face. Some have a form that is lower by 0.2 to about 2 eV, so such a step can be far too slow. No step here joins C* to C2*, which can matter. ", "rates": "Harmonic transition-state theory, on the adsorbates' own modes less a saddle's lowest, with those under 50 cm⁻¹ raised to that, and ideal gases with their full entropy. There's no tunnelling, and equivalent paths count once. Diffusion and a molecule's landing in its adsorbed state are assumed to have no barrier. An atom joins or leaves a solid, with no barrier, as a bare adatom. On a flat face a lone one usually lies well above the solid, so the last ligand may leave more easily at a real step or island. A metal atom can also do so with one of the face's O, as at a kink, and in a further run with one halogen. Either can give etching, which may or may not be real. Where DFT's layers of a compound film's own elements, or of Al or Zn, gather into islands, atoms also pass straight between those and the solids, which can speed etching as well as growth, though a step's values are a lone adatom's. Other atoms first have to leave theirs.", "simulation": "Our own mean-field rate equations, with 15 sites a nm² and nothing fitted to measurements, ran from the clean face for up to 100 cycles. Residues can go on building up for thousands, so even a growth that isn't marked as still changing may later fall, or stop. By-products never return, one with a metal, Si or B but no C or H leaves no faster than its vapour pressure in that functional allows (where it isn't also a reactant, and the calculated solids and 100 Pa of O2 can make it up; RPBE's is often many powers of ten above the others', and can give false etching), and the face keeps its structure. In a cycle, residues stay on top and block the face, and a solid that their chemical potentials favour is only noted. The precursor was also run by itself, on the steps that all its cycles on this face share, and once more with its metal's carbides, nitrides, oxides and phosphides free to grow and one atomic layer of the film within reach. Any carbon of its own can also become graphite, with no barrier, in a third such run, and in no other. In those three its own O, and its N except on a nitride, are crowded as its other fragments are. No other solid has a surface of its own, so the model can miss the growth of an oxide that ends a real window. The cycles ended sooner only where they repeated exactly, or were very slow to integrate. Any others are marked as still changing if their deposit varied by over 5% plus 0.005 atoms a nm² in the last 30, unless they swing. A swing's mean can depend on the time steps. The metal and each calculated compound of the film's two elements can grow, with no barrier to nucleation or to mixing, though a bare metal atom reaches a compound only through its pure solid, and one atomic layer of the earlier film can react in each cycle, or in the whole of a reactant's run by itself. Many windows rest on that depth. Pt2Si3 is left out, as it's unstable to PtSi and Si at 300 °C in all four functionals. Si or B that nothing takes up stays adsorbed, so its dose limits itself by assumption. Bare foreign adatoms that are under 1e-20 a site name no solid, unless the face also holds islands of them, or bare carbon chains.", "crowding": "A fragment's binding weakens as in DFT's layers of it, or of one with the same two or more atoms other than H, and steeply beyond the densest, which a small cell can make too sharp for a large ligand. Any other, and NH3, is raised by the layer's spreading pressure times its van der Waals footprint, and if it's volatile by at most its binding. Any attraction in DFT's layers is left out, unless single atoms gather into islands. A gas with a calculated vapour pressure counts as volatile above 1e-4 Pa, a sharp switch that can itself start or stop the growth. Only this cycle's own layers lend their curves, so another cycle on this face may crowd the same fragment differently. A molecule that may lie on top of the layer takes almost no room, so one that evaporates slowly can pile up past a layer. A metal complex's saddle is raised as its reactants are, and any other by the mean of its two sides. There are no hydrogen bonds between unlike species, so NH3 and H2O are hindered too much. In 5678 of our rev-vdW-DF2 calculations of a fragment or a saddle in a layer of another, made after this rule was chosen, the mean rise was 0.52 eV, and 0.80 eV by this rule, whose mean error was 0.50 eV (77% of the rises' mean size). 40% of those layers were of O, CO, Cl or F, and 75% on pure metals. A full layer can jam, since a step's products need their whole size in it, which can give a false lack of growth. Growth can be very sensitive to those sizes: making one residue 7% smaller cut one cycle's a hundredfold, and giving fragments that differ only in H their own sizes, in place of one, moved some onsets by over 200 K, in several functionals alike. The model also assumes that H crowds only H, that bare metal atoms crowd only each other, that a co-reactant's own O, N, halogen, Si, B, Al or Zn species crowd only each other (but for O beside a halide or oxide precursor), and that all the rest crowd each other. In DFT's layers those groups do crowd each other. The assumption stands in for a real layer's defects and for reactions on top of it, so the groups' amounts can add up to more than a real face holds. One further run has a single group."}, "checks_against_measurements": ["This model missed our pass mark against published processes (70% of each outcome right, and temperatures within 50 K, better than guessing their median and 75% in order). So did an earlier version, whose cases guided its changes. It ran at its own doses, on flat faces, and is fitted to no case, but wasn't built blind to any. Growth counted, self-limited or not, at any temperature that the paper tried, unless one foreign solid stayed favoured. The figures are rev-vdW-DF2's. Its new cases are too few for a pass. Of 6 processes that grew the metal, it grew it in 3, but all of those are just old cases with one more dose. In 6 that grew an oxide or a nitride, it grew no metal, but nothing else either. For 7 precursors, its temperatures of decomposition were a mean 219 K from the published ones (42% of the absolute temperature; +162 K with its sign), or 120 K (23%; +40 K) if their carbon can become graphite, against 85 K for guessing their median. Many of the published ones are only upper bounds, and one is disputed. On the old cases, which are no test of the changes, it grew the metal in 19 of the 24 that did (RPBE in 4, and rev-vdW-DF2 in 2 if every adsorbate crowds every other), and wrongly in 3 of the 11 that didn't. It was off by 78 K (16%; +58 K) in 18 lowest reported temperatures of growth, against 47 K for guessing, and by 267 K (50%; +255 K) in 8 of decomposition, or 126 K (24%; +37 K) with graphite, against 86 K. Temperatures outside 50 to 650 °C count as those ends, and without graphite 9 of the 15 precursors didn't decompose below 650 °C. Most of the processes that grew the metal burn the ligands of Ru, Rh or Ir, and none confirms the model's growth from a chloride, or of a silicide or an aluminide.", "Against the tabulated enthalpies of 26 whole reactions of 12 precursors (halides, carbonyls and RuO₄), for each molecule of precursor, the mean absolute error was 1.57 eV (47% of the mean size) in rev-vdW-DF2, 1.59 (47%) in r²SCAN+rVV10, 1.94 (57%) in optB88-vdW and 1.76 (52%) in RPBE. Every one was too far uphill in every method, so the methods' spread doesn't show this error. VASP repeated three of them in all but RPBE, and was a further 0.05 to 0.36 eV uphill (2% to 13% of the error). In rev-vdW-DF2, 93 differences between them of over 0.3 eV (5.1 on average) were 15% off, and 95% had the right sign. So rev-vdW-DF2 missed our pass mark (0.5 eV and 15%). For 3 that burn two precursors' ligands, the mean absolute error was 5.53 eV (8.9% of the mean size) in rev-vdW-DF2, 4.46 (7.1%) in r²SCAN+rVV10, 5.67 (9.1%) in optB88-vdW and 4.88 (7.8%) in RPBE. So rev-vdW-DF2 missed our pass mark (the same).", "Against 15 barriers of small molecules on Ru, Rh, Ir and NiAl, derived from measurements (three are those of functionals that match molecular beams, one of them RPBE), the mean absolute error was 0.41 eV (46% of the mean size) in rev-vdW-DF2, 0.50 (55%) in r²SCAN+rVV10, 0.35 (39%) in optB88-vdW and 0.16 (18%) in RPBE. On average rev-vdW-DF2 put the 7 from the gas 0.56 eV (77%) too low, the 5 splittings on the surface 0.29 eV (31%) too low and the 3 recombinations 0.28 eV (22%) too high. In rev-vdW-DF2, 29 differences between them of over 0.2 eV (0.87 on average) were 58% off, and 86% had the right sign. So rev-vdW-DF2 missed our pass mark (0.2 eV and 25%, with differences under 50% off and 85% right in sign). RPBE met it. Trends between faces are barely tested. No measured case had a halogen, a precursor or a large ligand, or was on Mo or a silicide.", "Against 9 binding energies of H, O and small molecules on Ru, Rh and Ir, derived from measurements, the mean absolute error was 0.33 eV (29% of the mean size) in rev-vdW-DF2, 0.49 (43%) in r²SCAN+rVV10, 0.33 (29%) in optB88-vdW and 0.29 (25%) in RPBE. In rev-vdW-DF2, all of them were too strong. RPBE's error is mostly that of NH₃ and two alkanes, which it binds too weakly or not at all. In rev-vdW-DF2, 7 differences between them of over 0.2 eV (0.61 on average) were 25% off, and 100% had the right sign. So rev-vdW-DF2 missed our pass mark (0.2 eV and 25%, with differences under 50% off and 85% right in sign). Trends between faces are barely tested. No measured case had a halogen, a precursor or a large ligand, or was on Mo or a compound."], "this_network": {"fragments": 58, "steps": {"with a saddle": 90, "with no saddle on their lowest proposed path": 1, "with an estimated top": 1, "dropped, since a fragment of theirs falls apart by itself": 1}, "layers": 14}, "how_steps_are_given": "Each functional's list is the reaction energy and the barrier (electronic, in eV), and log10 of the rate constant per second at 200, 300 and 400 °C. All are for the bare face, and count from reactants that lie apart, so crowding changes them. A rate is the constant times each reactant's coverage, and a landing's is for one site at its dose's pressure. The bonds and the prefactor are rev-vdW-DF2's, and the prefactor goes with the electronic barrier at 300 °C. The lists of fastest steps rank only scissions, chosen transfers and desorption, and not additions or most other reverse steps, which may be faster.", "cycle": {"simulation": "rev-vdW-DF2's at 275 °C", "outcome": "unlimited growth, with solid C favoured", "its last cycle's balance for each Pt atom, to two figures, without traces but with side reactions, which an endless supply of gas can make huge": "Pt(CH3)2(CO)2(g) + 0.34 Si3H8(g) → PtSi(s) + 0.2 C2H4(g) + 2 CO(g) + 1.5 H2(g) + 1.6 CH3(g)", "doubt": "For its gases to leave at 275 °C, the model's crowding has to weaken their binding: CH3's by at least 1.0 eV. On a real face they may stay, or react in another way.", "route": "One closed route along that cycle's net flows, for one unit of PtSi. Others run beside it, so its net reaction needn't be the balance.", "net": {"reaction": "Pt(CH3)2(CO)2(g) + 1/3 Si3H8(g) → PtSi(s) + 2 CO(g) + 4/3 H2(g) + 2 CH3(g)", "electronic energy, and free energy at 200, 300 and 400 °C with each gas at 1 bar, in eV": {"rev-vdW-DF2": [2.58, -0.22, -0.73, -1.23], "r²SCAN+rVV10": [2.22, -0.58, -1.08, -1.59], "optB88-vdW": [2.6, -0.2, -0.71, -1.21], "RPBE": [2.69, -0.11, -0.62, -1.12]}, "agreement": "The functionals agree on the sign at 300 °C, where they differ by up to 0.46 eV, or 59% of its mean size.", "by_other_methods": {"about": "Enthalpy at 298 K, partly from measurement. The gases and the solid's free atoms are in each method, in Gaussians, with rev-vdW-DF2's vibrations. The atoms condense by their elements' measured enthalpies of sublimation (CRC Handbook, 2000), and a compound forms from its elements in rev-vdW-DF2. It has no spin–orbit coupling, whose lowering of a heavy atom would put deposition further downhill. No rate or simulation uses it. Against the tabulated enthalpies of 12 reductions of gaseous halides and oxides by H₂, the mean absolute error was 0.46 eV (20% of the mean size) in ωB97M-V, 0.55 (23%) in ωB97M(2) and 0.35 (15%) in CCSD(T). So ωB97M-V missed our pass mark (0.5 eV and 15%). On the 26 reactions by which the slabs' methods were checked, the mean absolute error was 0.72 eV (21% of the mean size) in ωB97M-V, 0.85 (25%) in ωB97M(2) and 0.32 (9.4%) in CCSD(T). On the 3 that burn ligands, the mean absolute error was 1.68 eV (2.7% of the mean size) in ωB97M-V, 1.68 (2.7%) in ωB97M(2) and 0.32 (2.1%) in CCSD(T) (on the 1 that gave a value). No scored case had Rh or Ir.", "enthalpy_at_25_°C_eV": {"CCSD(T)": 1.43, "ωB97M-V": 1.25, "ωB97M(2)": 1.74}}}, "doses": [{"dose": "Pt(CH3)2(CO)2", "sum": "Pt(CH3)2(CO)2(g) + Si* → PtSi(s) + 2 CO(g) + 2 CH3(g)", "steps": [{"step": "Pt(CH3)2(CO)2(g) → Pt(CH3)2(CO)2*", "rev-vdW-DF2": [-1.35, 0.0, 3.7, 3.6, 3.6], "r²SCAN+rVV10": [-1.64, 0.0, 3.7, 3.6, 3.6], "optB88-vdW": [-1.43, 0.0, 3.7, 3.6, 3.6], "RPBE": [-0.2, 0.0, 0.4, 0.3, 0.2]}, {"step": "Pt(CH3)2(CO)2* → Pt(CH3)(CO)2* + CH3*, with no saddle by assumption", "note": "Many starts of Pt(CH3)2(CO)2* fell apart as they relaxed on the learned potential PET-MAD, so the simulation lets it split and rejoin with no saddle, beside any path that has one. DFT didn't test that.", "reaction_energy_eV": {"rev-vdW-DF2": -1.43, "r²SCAN+rVV10": -1.62, "optB88-vdW": -1.37, "RPBE": -1.56}}, {"step": "Pt(CH3)(CO)2* → Pt(CO)2* + CH3*", "rev-vdW-DF2": [-1.66, 0.11, 11.9, 12.1, 12.2], "r²SCAN+rVV10": [-1.92, 0.06, 12.4, 12.5, 12.5], "optB88-vdW": [-1.59, 0.16, 11.3, 11.6, 11.8], "RPBE": [-1.69, 0.19, 11.1, 11.4, 11.6], "bonds_at_the_saddle": "Pt–C 2.31 Å", "log10_prefactor": 13.1}, {"step": "Pt(CO)2* → Pt(CO)* + CO*", "rev-vdW-DF2": [0.31, 0.62, 5.8, 6.9, 7.7], "r²SCAN+rVV10": [0.28, 0.75, 4.4, 5.8, 6.7], "optB88-vdW": [0.3, 0.6, 6.0, 7.1, 7.9], "RPBE": [0.2, 0.75, 4.4, 5.8, 6.7], "bonds_at_the_saddle": "Pt–C 2.75 Å", "log10_prefactor": 12.4}, {"step": "Pt(CO)* → Pt* + CO*", "rev-vdW-DF2": [1.42, 1.52, -3.3, -0.5, 1.4], "r²SCAN+rVV10": [1.51, 1.63, -4.5, -1.5, 0.6], "optB88-vdW": [1.4, 1.51, -3.3, -0.5, 1.4], "RPBE": [1.72, 1.84, -6.7, -3.4, -1.0], "bonds_at_the_saddle": "Pt–C 2.82 Å", "log10_prefactor": 12.8}, {"step": "CO* → CO(g)", "times": "2", "rev-vdW-DF2": [0.64, 0.64, 9.2, 10.2, 10.9], "r²SCAN+rVV10": [0.78, 0.78, 7.7, 9.0, 9.9], "optB88-vdW": [0.61, 0.61, 9.5, 10.5, 11.1], "RPBE": [0.34, 0.34, 12.4, 12.8, 13.1], "log10_prefactor": 15.9}, {"step": "CH3* → CH3(g)", "times": "2", "rev-vdW-DF2": [3.03, 3.03, -14.7, -9.3, -5.6], "r²SCAN+rVV10": [3.08, 3.08, -15.2, -9.8, -6.0], "optB88-vdW": [2.99, 2.99, -14.3, -9.0, -5.3], "RPBE": [2.65, 2.65, -10.7, -6.0, -2.8], "log10_prefactor": 17.3}, {"step": "Pt* → Pt(s)", "reaction_energy_eV": {"rev-vdW-DF2": -0.51, "r²SCAN+rVV10": -0.51, "optB88-vdW": -0.49, "RPBE": -0.42}}, {"step": "Pt(s) + Si* → PtSi(s)", "reaction_energy_eV": {"rev-vdW-DF2": -1.54, "r²SCAN+rVV10": -1.6, "optB88-vdW": -1.52, "RPBE": -1.53}}]}, {"dose": "Si3H8", "sum": "1/3 Si3H8(g) → 4/3 H2(g) + Si*", "steps": [{"step": "Si3H8(g) → Si3H8*", "times": "1/3", "rev-vdW-DF2": [-0.48, 0.0, 4.9, 4.9, 4.8], "r²SCAN+rVV10": [-0.51, 0.0, 4.9, 4.9, 4.8], "optB88-vdW": [-0.59, 0.0, 4.9, 4.9, 4.8], "RPBE": [0.3, 0.3, -2.2, -1.4, -0.8]}, {"step": "Si3H8* → SiH3SiHSiH3* + H*", "times": "1/3", "rev-vdW-DF2": [-1.47, 0.15, 11.3, 11.4, 11.5], "r²SCAN+rVV10": [-1.77, 0.09, 12.0, 12.0, 12.0], "optB88-vdW": [-1.42, 0.21, 10.6, 10.9, 11.1], "RPBE": [-1.44, 0.19, 10.9, 11.1, 11.3], "bonds_at_the_saddle": "Si–H 1.73 Å", "log10_prefactor": 12.8}, {"step": "SiH3SiHSiH3* → SiH3SiH* + SiH3*", "times": "1/3", "rev-vdW-DF2": [-0.45, 0.68, 5.0, 6.2, 7.1], "r²SCAN+rVV10": [-0.47, 0.74, 4.3, 5.7, 6.6], "optB88-vdW": [-0.36, 0.77, 4.0, 5.4, 6.4], "RPBE": [-0.23, 0.98, 1.8, 3.6, 4.9], "bonds_at_the_saddle": "Si–Si 3.04 Å", "log10_prefactor": 12.2}, {"step": "SiH3SiH* → SiH3* + SiH*", "times": "1/3", "rev-vdW-DF2": [-0.47, 0.46, 8.1, 8.9, 9.4], "r²SCAN+rVV10": [-0.57, 0.38, 8.9, 9.6, 10.0], "optB88-vdW": [-0.45, 0.5, 7.7, 8.5, 9.1], "RPBE": [-0.52, 0.35, 9.2, 9.8, 10.2], "bonds_at_the_saddle": "Si–Si 2.65 Å", "log10_prefactor": 12.9}, {"step": "SiH3* → SiH2* + H*", "times": "2/3", "rev-vdW-DF2": [-0.28, 0.72, 4.3, 5.6, 6.5], "r²SCAN+rVV10": [-0.41, 0.74, 4.1, 5.4, 6.3], "optB88-vdW": [-0.21, 0.81, 3.4, 4.8, 5.8], "RPBE": [-0.11, 0.95, 1.8, 3.5, 4.7], "bonds_at_the_saddle": "Si–H 1.77 Å", "log10_prefactor": 11.9}, {"step": "SiH2* → SiH* + H*", "times": "2/3", "rev-vdW-DF2": [-0.39, 0.61, 7.3, 8.3, 9.0], "r²SCAN+rVV10": [-0.42, 0.65, 6.9, 8.0, 8.7], "optB88-vdW": [-0.35, 0.68, 6.6, 7.7, 8.5], "RPBE": [-0.4, 0.62, 7.3, 8.3, 9.0], "bonds_at_the_saddle": "Si–H 1.89 Å", "log10_prefactor": 13.7}, {"step": "SiH* → Si* + H*", "rev-vdW-DF2": [-0.32, 0.44, 9.1, 9.8, 10.3], "r²SCAN+rVV10": [-0.53, 0.49, 8.6, 9.4, 9.9], "optB88-vdW": [-0.29, 0.46, 8.8, 9.6, 10.1], "RPBE": [-0.44, 0.46, 8.8, 9.6, 10.1], "bonds_at_the_saddle": "Si–H 1.93 Å", "log10_prefactor": 13.6}, {"step": "2 H* → H2*", "times": "4/3", "rev-vdW-DF2": [1.23, 1.66, -3.5, -0.6, 1.4], "r²SCAN+rVV10": [1.59, 1.9, -6.1, -2.7, -0.3], "optB88-vdW": [1.2, 1.7, -4.0, -1.0, 1.1], "RPBE": [1.2, 1.7, -3.9, -0.9, 1.2], "bonds_at_the_saddle": "H–H 0.98 Å", "log10_prefactor": 14.0}, {"step": "H2* → H2(g)", "times": "4/3", "rev-vdW-DF2": [0.05, 0.05, 11.8, 11.7, 11.6], "r²SCAN+rVV10": [0.05, 0.05, 11.8, 11.8, 11.7], "optB88-vdW": [0.07, 0.07, 11.6, 11.5, 11.5], "RPBE": [-0.01, 0.0, 12.4, 12.3, 12.1], "log10_prefactor": 12.2}]}]}, "competing_reactions": {"fastest_steps_of_each_reactant_and_ligand": {"Pt(CH3)2(CO)2*": [{"step": "Pt(CH3)2(CO)2* → Pt(CH3)(CO)2* + CH3*, with no saddle by assumption", "values": "as above"}, {"step": "Pt(CH3)2(CO)2* → Pt(CH3)(CO)2* + CH3*", "rev-vdW-DF2": [-1.43, 0.29, 9.1, 9.6, 10.0], "r²SCAN+rVV10": [-1.62, 0.26, 9.5, 9.9, 10.3], "optB88-vdW": [-1.37, 0.35, 8.5, 9.1, 9.6], "RPBE": [-1.56, 0.44, 7.5, 8.3, 8.8], "bonds_at_the_saddle": "Pt–C 2.28 Å", "log10_prefactor": 12.2}, {"step": "Pt(CH3)2(CO)2* → Pt(CH3)2(CO)* + CO*", "rev-vdW-DF2": [0.02, 0.52, 7.6, 8.5, 9.2], "r²SCAN+rVV10": [-0.12, 0.4, 8.8, 9.5, 10.0], "optB88-vdW": [0.14, 0.61, 6.7, 7.8, 8.5], "RPBE": [-0.05, 0.62, 6.5, 7.6, 8.4], "bonds_at_the_saddle": "Pt–C 2.47 Å", "log10_prefactor": 13.1}, {"step": "Pt(CH3)2(CO)2* → Pt(CH3)2(CO)2(g)", "rev-vdW-DF2": [1.35, 1.35, 4.1, 6.4, 8.0], "r²SCAN+rVV10": [1.64, 1.64, 0.9, 3.8, 5.8], "optB88-vdW": [1.43, 1.43, 3.1, 5.6, 7.4], "RPBE": [0.2, 0.2, 13.0, 13.1, 13.1], "log10_prefactor": 18.2}], "Si3H8*": [{"step": "Si3H8* → Si3H8(g)", "rev-vdW-DF2": [0.48, 0.48, 11.8, 12.5, 13.0], "r²SCAN+rVV10": [0.51, 0.51, 11.5, 12.3, 12.8], "optB88-vdW": [0.59, 0.59, 10.7, 11.6, 12.2], "RPBE": [-0.3, 0.0, 13.0, 13.1, 13.1], "log10_prefactor": 16.8}, {"step": "Si3H8* → SiH3SiHSiH3* + H*", "values": "as above"}, {"step": "Si3H8* → SiH3SiH2SiH2* + H*", "rev-vdW-DF2": [-1.37, 0.29, 9.2, 9.6, 9.9], "r²SCAN+rVV10": [-1.68, 0.18, 10.3, 10.5, 10.7], "optB88-vdW": [-1.32, 0.37, 8.2, 8.9, 9.3], "RPBE": [-1.36, 0.42, 7.7, 8.4, 8.9], "bonds_at_the_saddle": "Si–H 1.73 Å", "log10_prefactor": 12.1}], "CH3*": [{"step": "CH3* → CH2* + H*", "rev-vdW-DF2": [0.87, 1.88, -6.5, -3.2, -0.9], "r²SCAN+rVV10": [0.83, 2.0, -7.8, -4.3, -1.8], "optB88-vdW": [0.9, 1.95, -7.2, -3.8, -1.4], "RPBE": [1.0, 2.07, -8.6, -4.9, -2.3], "bonds_at_the_saddle": "C–H 1.79 Å", "log10_prefactor": 13.3}, {"step": "CH3* → CH3(g)", "values": "as above"}], "CO*": [{"step": "CO* → CO(g)", "values": "as above"}, {"step": "CO* → C* + O*", "rev-vdW-DF2": [0.87, 2.24, -11.6, -7.5, -4.7], "r²SCAN+rVV10": [0.71, 2.41, -13.4, -9.0, -6.0], "optB88-vdW": [0.82, 2.19, -11.1, -7.1, -4.3], "RPBE": [1.08, 2.52, -14.6, -10.0, -6.7], "bonds_at_the_saddle": "C–O 2.20 Å", "log10_prefactor": 12.2}]}, "the_precursor_alone": {"about": "One dose and purge of the precursor on the clean face at 400 °C, in rev-vdW-DF2's simulation.", "gases_given_off_less_taken_up_per_nm2": {"CO(g)": 21, "Pt(CH3)2(CO)2(g)": -10, "C2H4(g)": 6.4, "H2(g)": 6.2, "CH3(g)": 3.8, "CH4(g)": 0.091, "C2H2(g)": 0.0059}, "left_on_each_nm2": {"CH3*": 4.2, "Pt*": 2.9, "H*": 0.19}, "one_of_its_routes": "Pt(CH3)2(CO)2(g) → Pt* + 2 CO(g) + 2 CH3(g)", "steps": [{"step": "Pt(CH3)2(CO)2(g) → Pt(CH3)2(CO)2*", "values": "as above"}, {"step": "Pt(CH3)2(CO)2* → Pt(CH3)(CO)2* + CH3*, with no saddle by assumption", "values": "as above"}, {"step": "Pt(CH3)(CO)2* → Pt(CO)2* + CH3*", "values": "as above"}, {"step": "Pt(CO)2* → Pt(CO)* + CO*", "values": "as above"}, {"step": "Pt(CO)* → Pt* + CO*", "values": "as above"}, {"step": "CO* → CO(g)", "times": "2", "values": "as above"}, {"step": "CH3* → CH3(g)", "times": "2", "values": "as above"}]}, "by_thermodynamics": {"about": "Each reactant's most favourable overall reaction by itself or with the film, whatever its rate, among the calculated solids and this network's gases, by rev-vdW-DF2's free energy at 300 °C.", "Pt(CH3)2(CO)2": {"reaction": "3 PtSi(s) + Pt(CH3)2(CO)2(g) → 2 Pt2Si(s) + SiO2(s) + 5/2 C(s) + 3/2 CH4(g)", "electronic energy, and free energy at 200, 300 and 400 °C with each gas at 1 bar, in eV": {"rev-vdW-DF2": [-7.84, -7.34, -7.24, -7.14], "r²SCAN+rVV10": [-8.69, -8.19, -8.09, -7.99], "optB88-vdW": [-8.12, -7.62, -7.52, -7.42], "RPBE": [-6.41, -5.91, -5.82, -5.71]}, "agreement": "The functionals agree on the sign at 300 °C, where they differ by up to 2.27 eV, or 32% of its mean size."}, "Si3H8": {"reaction": "Si3H8(g) → 3 Si(s) + 4 H2(g)", "electronic energy, and free energy at 200, 300 and 400 °C with each gas at 1 bar, in eV": {"rev-vdW-DF2": [-0.87, -2.29, -2.55, -2.82], "r²SCAN+rVV10": [-0.72, -2.15, -2.41, -2.68], "optB88-vdW": [-0.78, -2.2, -2.47, -2.74], "RPBE": [-0.21, -1.63, -1.89, -2.16]}, "agreement": "The functionals agree on the sign at 300 °C, where they differ by up to 0.66 eV, or 28% of its mean size."}}, "decomposition_in_the_gas": {"method": "Single points in Gaussian bases in our DFT code, on PBE0-D3(BJ) structures, for the single steps that a search with the learned potential OrbMol-v2 found likeliest. Saddles have transition-state theory's rates, and bonds that break without one a ceiling, from rejoining at every collision. The rates are for 10 Pa of the vapour in 100 Pa of N2, and are forward ones alone, so less is lost where the products rejoin. Surfaces, chains and routes of several steps aren't counted, and can be far faster. Against 5 measured rates of silanes' and aluminium alkyls' eliminations at high pressure, the rates were off by a mean factor of 18.1 in ωB97M-V, 19.8 in PBE0-D3(BJ) and 86.0 in r²SCAN-D4. As free-energy barriers, in ωB97M-V, 8 differences between them of over 0.2 eV (0.68 on average) were 29% off, and 100% had the right sign. So ωB97M-V missed our pass mark (tenfold, with differences under 50% off and 85% right in sign). No transition metal's rate was checked, nor the slowing at low pressure. These rates aren't in the simulation.", "Pt(CH3)2(CO)2": {"fastest_at_400_°C": "Pt(CH3)2(CO)2 → Pt(CH3)2(CO) + CO", "log10 of a ceiling on the calculated channels' forward rate per second at 200, 300 and 400 °C": {"ωB97M-V": [2.3, 4.1, 5.1], "PBE0-D3(BJ)": [1.0, 3.3, 4.6], "r²SCAN-D4": [0.5, 3.0, 4.4], "ωB97M(2)": [1.6, 3.6, 4.8], "CCSD(T)": [2.5, 4.2, 5.2]}}, "Si3H8": {"fastest_at_400_°C": "Si3H8 → SiH3SiH + SiH4", "log10 of a ceiling on the calculated channels' forward rate per second at 200, 300 and 400 °C": {"ωB97M-V": [-6.4, -2.3, 0.6], "PBE0-D3(BJ)": [-8.8, -4.2, -1.2], "r²SCAN-D4": [-8.9, -4.2, -1.1], "ωB97M(2)": [-6.9, -2.7, 0.2], "CCSD(T)": [-7.0, -2.7, 0.2]}}}}, "simulated_growth": {"about": "Simulated every 25 °C. Growth is the metal's atoms a nm² in the last cycle, and counts from 0.15. It's unlimited, as in chemical vapour deposition, if it's over 30 or if a dose of the precursor by itself still deposits over a quarter as much after 200 to 1,900 s of it, on the shared steps, which lack any traps or routes that this cycle's add. That deposit may then still be changing, by tenfold or more. What one reactant deposits otherwise is named at about that share, and etching is a net loss of the metal. Such rates assume an endless supply of gas. Self-limited growth needn't be saturated, since the cycle may clear the residues that stop a reactant by itself. A window is where growth is self-limited, the metal's share of the deposit is within 9 at.% of the film's, the precursor doesn't go on depositing with its residues, and no foreign solid is named. One is named only if it's favoured at the end of every dose (in unlimited growth, of the precursor's), among the elements and the incomplete set of compounds, nearly all binary, that were calculated. The face also has to hold over one atom a nm² of each of its foreign elements, even if only in whole ligands, so a solid may be favoured within a window too. Of several, the one that gains most for each of its atoms is named, though another may be more stable. All four functionals put every checked deposition from a halide, a carbonyl or RuO4 too far uphill, by about half of its enthalpy's mean size, so a lack of growth, or etching, may be false even where they agree.", "doubt": "At 550 °C in RPBE the deposit's ratio of Si to Pt is over an eighth off 1, so some or all of it is another silicide or the metal, though it counts as PtSi. Any metal from the precursor by itself grows at this compound face's rates, though it would soon cover the face, so such growth may be false. The precursor's carbon has no sink in the model's main runs, so any that stays shuts the face, and limits the growth by assumption. A lack of deposition by the precursor alone, or a window's upper end, is therefore no sign that it's stable. In the other limit, if its carbon can also become graphite with no barrier, which may be too easy, the precursor alone first goes on depositing at 275 °C in rev-vdW-DF2. Only bare C atoms and chains become graphite, so any other fragments can jam the face, and delay that by over 100 K. Near or below the simulated amounts of Si*, DFT's layers rebuild the face or react, so their saturation is unsure, and a real face may go on reacting.", "rev-vdW-DF2": {"outcomes": {"50 to 125 °C": "no growth of PtSi", "150 to 200 °C": "no growth of PtSi, with solid SiO2 favoured", "225 to 250 °C": "no growth of PtSi, with solid C favoured", "275 to 650 °C": "unlimited growth, with solid C favoured"}, "°C": [100, 150, 200, 250, 300, 350, 400], "Pt in a cycle": [0, 0, 0.012, 0.07, 0.87, 2.9, 9.3], "Si in a cycle": [0, 0, 0.012, 0.07, 0.87, 2.9, 9.3], "Pt from the precursor alone, with no sink for its carbon": [0, 0, 0.006, 0.072, 0.95, 2.9, 11], "Pt from the precursor alone, if its residues can form solids, and its carbon graphite, with no barrier": [0, 0, 0.006, 0.072, 0.95, 2.9, 11], "C left in broken ligands by its first dose": [0, 0, 0, 0, 0, 0, 0], "at_250_°C_where_the_cycles_give_no_growth": {"left_on_each_nm2": {"Si*": 16, "CH3*": 4.9, "H*": 2.6, "Pt(CO)*": 0.17}, "most_limiting_step": "CH3* → CH3(g), in the dose and purge of Pt(CH3)2(CO)2. Its barrier on the bare face is 3.03 eV. Made ten times faster both ways, it raises the growth a few cycles later from 0.071 to 0.28, the most of 20 tried that pile up no residue. Over the last 20 of 200 more cycles the mean growth is 0.31 with that haste, and 0.073 without."}}, "r²SCAN+rVV10": {"outcomes": {"50 to 125 °C": "no growth of PtSi", "150 to 225 °C": "no growth of PtSi, with solid SiO2 favoured", "250 °C": "no growth of PtSi, with solid SiC favoured", "275 to 650 °C": "unlimited growth, with solid C favoured"}, "°C": [100, 150, 200, 250, 300, 350, 400], "Pt in a cycle": [0, 0, 0, 0.15, 2.5, 5.7, 13], "Si in a cycle": [0, 0, 0, 0.15, 2.5, 5.7, 13], "Pt from the precursor alone, with no sink for its carbon": [0, 0, 0, 0, 1.1, 5.6, 14], "Pt from the precursor alone, if its residues can form solids, and its carbon graphite, with no barrier": [0, 0, 0, 0, 1.1, 5.6, 14], "C left in broken ligands by its first dose": [0, 0, 0, 0, 0, 0, 0], "at_250_°C_where_the_cycles_give_no_growth": {"left_on_each_nm2": {"Si*": 16, "Pt(CO)*": 5.3, "H*": 5.1, "CH3*": 0.5}, "most_limiting_step": "Pt(CO)* → Pt* + CO*, in the dose and purge of Si3H8. Its barrier on the bare face is 1.63 eV. Made ten times faster both ways, it raises the growth a few cycles later from 0.15 to 0.65, the most of 16 tried that pile up no residue. Over the last 20 of 200 more cycles the mean growth is 0.5 with that haste, and 0.15 without. It makes a bare adatom, which real growth may not need."}}, "optB88-vdW": {"outcomes": {"50 to 150 °C": "no growth of PtSi", "175 to 200 °C": "no growth of PtSi, with solid SiO2 favoured", "225 °C": "no growth of PtSi, with solid C favoured", "250 °C": "no growth of PtSi, with solid SiC favoured", "275 to 650 °C": "unlimited growth, with solid C favoured"}, "°C": [100, 150, 200, 250, 300, 350, 400], "Pt in a cycle": [0, 0, 0.013, 0.11, 1.3, 4.2, 11], "Si in a cycle": [0, 0, 0.013, 0.11, 1.3, 4.2, 11], "Pt from the precursor alone, with no sink for its carbon": [0, 0, 0.007, 0.11, 1.3, 3.9, 11], "Pt from the precursor alone, if its residues can form solids, and its carbon graphite, with no barrier": [0, 0, 0.007, 0.11, 1.3, 3.9, 11], "earlier_cycles_that_did_grow_where_the_last_doesn't,_if_ten_or_more": {"250 °C": 10}, "C left in broken ligands by its first dose": [0, 0, 0, 0, 0, 0, 0], "at_250_°C_where_the_cycles_give_no_growth": {"left_on_each_nm2": {"Si*": 10, "CH3*": 4.8, "H*": 3.9, "Pt(CO)*": 0.24}, "most_limiting_step": "CH3* → CH3(g), in the dose and purge of Pt(CH3)2(CO)2. Its barrier on the bare face is 2.99 eV. Made ten times faster both ways, it raises the growth a few cycles later from 0.11 to 0.47, the most of 16 tried that pile up no residue. Over the last 20 of 200 more cycles the mean growth is 0.51 with that haste, and 0.11 without."}}, "RPBE": {"outcomes": {"50 to 200 °C": "no growth of PtSi", "225 to 300 °C": "no growth of PtSi, with solid C favoured", "325 to 525 °C": "unlimited growth, with solid C favoured", "550 °C": "unlimited growth", "575 to 650 °C": "unlimited growth, off the film's composition"}, "°C": [100, 150, 200, 250, 300, 350, 400], "Pt in a cycle": [0, 0, 0, 0, 0.058, 0.56, 0.79], "Si in a cycle": [0, 0, 0, 0, 0.058, 0.4, 0.78], "Pt from the precursor alone, with no sink for its carbon": [0, 0, 0, 0, 0.019, 0.33, 1.4], "Pt from the precursor alone, if its residues can form solids, and its carbon graphite, with no barrier": [0, 0, 0, 0, 0.019, 0.33, 1.4], "C left in broken ligands by its first dose": [0, 0, 0, 0, 0, 0, 0], "at_300_°C_where_the_cycles_give_no_growth": {"left_on_each_nm2": {"Pt(CO)*": 6.0, "Si*": 3.0, "H*": 0.71}, "most_limiting_step": "Pt(CO)* → Pt* + CO*, in the dose and purge of Si3H8. Its barrier on the bare face is 1.84 eV. Made ten times faster both ways, it raises the growth a few cycles later from 0.058 to 0.45, the most of 15 tried that pile up no residue. Over the last 20 of 200 more cycles the mean growth is 0.34 with that haste, and 0.058 without. It makes a bare adatom, which real growth may not need."}}, "rev-vdW-DF2, if every adsorbate crowds every other": {"50 to 200 °C": "no growth of PtSi", "225 to 250 °C": "no growth of PtSi, with solid C favoured", "275 to 600 °C": "unlimited growth, with solid C favoured", "625 to 650 °C": "unlimited growth, off the film's composition, with solid C favoured"}}, "one_simulated_cycle": {"about": "Cycle 100 of rev-vdW-DF2's simulation at 275 °C, on each nm². Only the largest amounts are given.", "doses": [{"dose": "Pt(CH3)2(CO)2", "gases_given_off_less_taken_up": {"CH3(g)": 0.45, "CO(g)": 0.41, "Pt(CH3)2(CO)2(g)": -0.28, "H2(g)": 0.13, "C2H4(g)": 0.054}, "left_after_its_purge": {"Si*": 12, "CH3*": 4.9, "H*": 2.1, "Pt(CO)*": 0.23, "SiCH3*": 0.11}, "change_in_solids": {"PtSi(s)": 0.13}}, {"dose": "Si3H8", "gases_given_off_less_taken_up": {"H2(g)": 0.3, "CO(g)": 0.15, "Si3H8(g)": -0.093}, "left_after_its_purge": {"Si*": 13, "CH3*": 5.0, "H*": 2.2, "Pt(CO)*": 0.078}, "change_in_solids": {"PtSi(s)": 0.15}}]}, "simulated_window_up_to_400_°C": {"rev-vdW-DF2": "none", "r²SCAN+rVV10": "none", "optB88-vdW": "none", "RPBE": "none", "agreement": "No functional has one.", "rev-vdW-DF2, if every adsorbate crowds every other": "none"}}